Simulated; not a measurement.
{"formula": "NdP5", "space_group": "P2_1/m", "property": "elastic stiffness", "method": {"name": "r²SCAN, from the stresses under strains of about 1% with the atoms relaxed, at 0 K", "program": "our DFT code", "known_error": "In our tests of r²SCAN on semiconductors and insulators without moments, the bulk modulus was typically 6% from the measured one (167 crystals), and the shear modulus 4%, mostly too high (57). The strained cells have tetrahedra with Blöchl's correction."}, "notes": ["The constants are the independent ones, in Voigt's notation, with x along a and y in the plane of a and b.", "The first three moduli are a polycrystal's, as Hill's means of Reuss's and Voigt's bounds, and they give the sound speeds and the Debye temperature. The hydrostatic bulk modulus is a single crystal's, in the limit of zero pressure. The minimum conductivity is Cahill's estimate of what vibrations alone would carry in the same solid fully disordered, at high temperature, and isn't the crystal's.", "An elastically stable crystal can still have unstable vibrations.", "With 4f held in the core, any softening from those electrons' order or their response to a strain is left out. In our tests on 19 such crystals of trivalent lanthanides, eight of them elements, the bulk modulus was typically 4% from the measured one.", "The remaining notes are on the crystal's structure and ground state.", "Nd is calculated as trivalent, with its 4f electrons held in the core, so their moment and levels are left out. Its PAW file is pslibrary's, regenerated with an added f projector that was set by agreement with VASP."], "caution": "The crystal's structure or ground state is in some doubt; see the notes after the results.", "structure": {"cell": {"a": 5.06, "b": 9.58, "c": 5.471, "beta": 102.19}, "sites": [["Nd", "2e", 0.0084, 0.25, 0.3491], ["P", "2e", 0.2924, 0.25, 0.9011], ["P", "4f", 0.2946, 0.5303, 0.4014], ["P", "4f", 0.3858, 0.5901, 0.0481]], "relaxed_in": "r²SCAN", "starting_structure": "a calculated one from the Materials Project"}, "values": {"bulk_modulus_GPa": 65.3, "shear_modulus_GPa": 38.5, "young_modulus_GPa": 96.5, "poisson_ratio": 0.25, "elastically_stable": true, "elastic_constants_GPa": {"C11": 96.4, "C12": 40.8, "C13": 38.4, "C22": 164, "C23": 39.0, "C33": 133, "C44": 35.1, "C55": 35.7, "C66": 40.4, "C15": -20.9, "C25": -3.1, "C35": -12.6, "C46": -7.6}, "density_g_per_cm3": 3.83, "hydrostatic_bulk_modulus_GPa": 60.7, "bulk_modulus_bounds_GPa": [60.7, 70.0], "shear_modulus_bounds_GPa": [36.4, 40.6], "universal_anisotropy_index": 0.72, "bulk_over_shear_modulus": 1.7, "young_moduli_along_x_y_z_GPa": [70.8, 141, 113], "linear_compressibilities_along_x_y_z_per_TPa": [8.76, 2.91, 4.81], "longitudinal_sound_speed_km_per_s": 5.52, "transverse_sound_speed_km_per_s": 3.17, "mean_sound_speed_km_per_s": 3.52, "debye_temperature_K": 376, "minimum_lattice_thermal_conductivity_W_per_m_K": 0.85}, "ground_state": {"method": "r²SCAN", "program": "our DFT code", "energy_above_hull_meV_per_atom": 0, "magnetic_order_without_4f_moments": "none"}, "notes_on_the_results": {"notes": ["The remaining notes are on the crystal's structure and ground state.", "In r²SCAN, a gap as narrow as this crystal's is often half the real one, or less."]}, "run_times": {"this_property": ["Our DFT code, r²SCAN relaxation in a fixed cell for the elastic constants, 8 runs (12 atoms, 1,274 k-points): from 38 s to 70 s (both of those: 5 steps) on 16 vCPUs (AMD EPYC), summing to 7.1 min."]}}